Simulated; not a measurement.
{"reaction": "[WF₆(H₂O)] + F⁻ ⇌ [WF₇]⁻ + H₂O", "what": "Binding of F⁻, to give W(VI) with 7 × fluoride, at a net charge of −1", "ligand": {"name": "fluoride", "as_a_neutral_molecule": "HF", "SMILES_without_its_movable_protons,_and_with_its_donors_numbered": "[F-:1]"}, "about": "An equilibrium in water at 25 °C and infinite dilution, of the sort that decides what wet etches, cleans and polishes dissolve and keep in solution. A complex here has one central atom, and is given in its lowest form found, with whatever number of bound waters that has. Ions and ligands are crossed to fill series, so many of these species would really precipitate, polymerise or react further, or form too slowly to be seen, and none of that is considered.", "series": ["Binding of F⁻, to give M(VI) with 7 × fluoride, at a net charge of −1", "Binding of L, with a charge of −1, to give W(VI) with 7 × L, at a net charge of −1", "Binding of F⁻, to give W(VI) with n × fluoride, at a net charge of +6 − n"], "method": {"solvent": "There are two models of the water, both inside a continuum. The fuller one gives each solute 12 explicit outer waters, beyond any that are bound to its centre. The other has no outer waters. The continuum has no hydrogen bonds, and hydrates small or highly charged ions too weakly, so without outer waters a reaction that neutralises charge is often too favourable by many powers of ten.", "structures": "The learned potential OrbMol-v2, with a cheap continuum and corrections from DFT, searched the number of bound waters, the donors, the protons' places, the shape and the conformation. The lowest forms were then relaxed in B3LYP-D4 by PySCF, in C-PCM water with SMD's radii, with def2-SVP on H to F, def2-TZVP on heavier atoms (less the main groups' f functions), and diffuse functions on N, chalcogens and halogens. They were ranked by their free energy in ωB97M-V, the main method, less 8 kJ/mol for each bound water, which is our estimate of its gain from outer waters. The lowest was given outer waters, as were any close second and any likely form with one or two more bound waters, which may last only among outer ones. The lowest of those was then taken, by that method and the potential's vibrations, or by DFT's own where those were in doubt. It's used in every method. The model with no outer waters uses the form from which that cluster was begun, which needn't be its own lowest. Except under its clusters, a species is described below as it is with no outer waters.", "outer_waters": "The learned potential searched about 250 arrangements of the outer waters on that form, and B3LYP-D4 relaxed the whole of the likeliest cluster in which the solute keeps its protons and ligands. Its vibrations are from one-sided differences of DFT's forces, less the potential's estimate of their anharmonic error. A solute X has the chemical potential of X(H₂O)₁₂, less that of (H₂O)₁₂ at a twelfth of the liquid's concentration. One minimum so stands for the liquid's many arrangements. Bound waters may come off as it relaxes, which leaves more than 12 outer ones, and those further ones are subtracted at water's own chemical potential. The solute's conformation isn't searched again among the waters, so it may keep an inner hydrogen bond that they would really open. A free ligand, or an ion with only water's ligands, usually has the mean of two or three independent searches. Any CCSD(T) value with outer waters is ωB97M-V's, plus what CCSD(T) changes in the reaction without them, in which each proton is for this counted as H₃O⁺ less H₂O. There is none if a species has another form among the waters.", "free_energies": "All methods share the terms for nuclear motion: a rigid rotor with B3LYP-D4's unscaled harmonic vibrations, from differences of its forces, with Grimme's free-rotor entropy for modes under about 100 cm⁻¹. Small imaginary wavenumbers, which waters' nearly free turns often give, count as real. The terms include the spin's multiplicity and the symmetry number, which for a complex and its clusters is that of its donors on the nearest ideal polyhedron, halved if it's chiral and its ligand isn't. A linear complex has the whole molecule's, if that is larger. Other forms, conformers and orbital degeneracy aren't counted. Solutes are at 1 mol/L, and water is the pure liquid.", "stand_ins": "So it searched again, with a closed-shell element standing in for the centre, for the outer waters of [WF₆(H₂O)], and for the forms and outer waters of [WF₇]⁻. DFT relaxed both results with the real element, and the second was taken if it was clearly lower or a new form.", "energies": "Final energies are single points by PySCF, in the def2-TZVPD basis with density fitting, in SMD's continuum of water at 25 °C, with SMD18's radii for Br and I and at least 2 Å for each metal. Elements past Kr have def2's scalar-relativistic core potentials, and there is no other relativity, no spin–orbit coupling and no counterpoise correction. The second continuum is C-PCM, with 1.2 times the van der Waals radii (1.32 Å for H, and at least 2.4 Å for metals) and no surface tensions. The values in a vacuum are on the same structures. There most ions with two or more negative charges don't bind their last electrons, which only the basis holds in. CCSD(T) is a composite estimate of its basis limit in a vacuum, with ωB97M-V's solvation energy added: Hartree–Fock in quadruple zeta, MP2's correlation extrapolated from triple and quadruple zeta (both by PySCF), and Psi4's DLPNO-CCSD(T) less its local MP2 in triple zeta, with its normal cut-offs, but for a tight one on pairs and looser ones on triples. The bases are jun-cc-pV(n+d)Z for H, B to F and Al to Cl, cc-pwCVnZ for the d block, and aug-cc-pwCVnZ less its highest diffuse shell for the heavier p block, with core potentials from Cu on. The d block's outer cores and the heavier p block's d shells are correlated, and other cores are frozen. On 14 small reactions of ours, the local approximation was 0.014 eV (0.6% of their mean size) from canonical CCSD(T) on average, and at most 0.04 eV (3%), and bound every complex a little too weakly. ωB97M-V was repeated in def2-QZVPPD, as a check of the basis. Psi4 repeated ωB97M-V as a second code, with PCMSolver's IEF-PCM on the same spheres, in the median of five tilings. It began from PySCF's orbitals in a small basis, and took from PySCF SMD's surface tensions and any core potentials' integrals. The local approximation can err more for a metal's oxo ions than for other species. On seven such reactions it was within 0.04 eV of canonical CCSD(T) for four, and off by 1.0, 2.2 and 2.3 powers of ten for the rest, the last being for HMnO₄'s pKa with no outer waters, which it puts at −2.0 against the canonical −4.3 (about 50% off).", "water": "With outer waters, a water molecule's chemical potential is the step from (H₂O)₁₂ to (H₂O)₁₃, by the means of about 16 searches of each. Without them, it's that of one molecule in the continuum, at 55.34 mol/L.", "properties": "Charges, spins and Wiberg's bond orders are of ωB97M-V's orbitals in SMD, in intrinsic atomic orbitals that are built on the free atoms' Hartree–Fock orbitals. The frontier levels are that calculation's too, where the lowest empty one is often a diffuse state, and the dipole is about the centre of mass.", "tests": "Of 464 species that were searched again with twice the starts, 13 came out over 14 kJ/mol lower with outer waters, which is 2.5 powers of ten in a constant, and 13 as much higher. The largest fall was 25 kJ/mol. Of 925 searches of outer waters on ions that had several, 1 ended over 25 kJ/mol above their middle one, or the lower of two. Such a stray is left out, but wouldn't be noticed in a complex with a ligand, which nearly always has only one. In 189 reactions with no outer waters, ωB97M-V/def2-QZVPPD was 2.9 kJ/mol from the main method on average (4.2% of their free energies' mean size). In 189 reactions with no outer waters, ωB97M-V by Psi4 was 0.9 kJ/mol from the main method on average (1.3% of their free energies' mean size).", "runs": "The runs below include those on rival forms, whose warnings needn't apply to the forms that are used."}, "doubts": ["Some of these results are doubtful; see the notes after them."], "results": [{"model": "with 12 outer waters", "equation": "[WF₆(H₂O)] + F⁻ ⇌ [WF₇]⁻ + H₂O", "known_error": "Against 553 binding constants that were measured, or follow from measured constants, ωB97M-V's values with 12 outer waters were 2.5 powers of ten off on average (50% of their mean size), with a mean error of +1.8. The other methods' average misses were: PBE0-D3(BJ) 3.3, r²SCAN-D4 2.9, CCSD(T) 2.5 (on 131). Between like-charged cases that differ only in the ion or the ligand, the 2741 changes were off by 67% of their measured mean size, and 92% of the 1754 of a power of ten or more had the right sign. Within one oxidation state, the 2708 changes were off by 67% of their measured mean size, and 92% of the 1736 of a power of ten or more had the right sign. The check of ωB97M-V, whose marks were 2 powers of ten, 50% and 85%, was missed. For the 270 with a ligand that we class, like this one, as binding by one donor, the mean error was +0.3, with a standard deviation of 1.9. For the 16 with this case's charges, the mean error was −0.1, with a standard deviation of 2.0. For the 44 with this ligand, the mean error was +0.1, with a standard deviation of 1.5. Too few have this ion to give an error for those.", "scatter": "Independent searches of one solute's outer waters scatter by about 6 kJ/mol, which here is a standard deviation of about 1.5 in the value.", "log₁₀ K of binding": {"ωB97M-V": 5.0, "PBE0-D3(BJ)": 3.6, "r²SCAN-D4": 3.1, "CCSD(T)": 5.9}, "agreement": "The 4 methods agree in sign, and span 2.8, or 56% of ωB97M-V's value. They share the structures and the model of the water, whose errors aren't in that spread."}, {"model": "with no outer waters", "equation": "[WF₆(H₂O)] + F⁻ ⇌ [WF₇]⁻ + H₂O", "known_error": "Against 553 binding constants that were measured, or follow from measured constants, ωB97M-V's values with no outer waters were 9.3 powers of ten off on average (185% of their mean size), with a mean error of +9.3. The other methods' average misses were: PBE0-D3(BJ) 10.0, r²SCAN-D4 10.1, LC-ωPBE-D3(BJ) 10.4, CCSD(T) 9.1 (on 188). Between like-charged cases that differ only in the ion or the ligand, the 2741 changes were off by 121% of their measured mean size, and 93% of the 1754 of a power of ten or more had the right sign. Within one oxidation state, the 2708 changes were off by 120% of their measured mean size, and 93% of the 1736 of a power of ten or more had the right sign. The check of ωB97M-V, whose marks were 2 powers of ten, 50% and 85%, was missed. For the 270 with a ligand that we class, like this one, as binding by one donor, the mean error was +6.9, with a standard deviation of 5.1. For the 16 with this case's charges, the mean error was +8.7, with a standard deviation of 4.2. For the 44 with this ligand, the mean error was +14.4, with a standard deviation of 3.7. Too few have this ion to give an error for those.", "log₁₀ K of binding": {"ωB97M-V": 24.6, "PBE0-D3(BJ)": 24.7, "r²SCAN-D4": 25.6, "LC-ωPBE-D3(BJ)": 24.0, "CCSD(T)": 25.5}, "agreement": "The 5 methods agree in sign, and span 1.6, or 7% of ωB97M-V's value. They share the structures and the model of the water, whose errors aren't in that spread.", "in_another_continuum": {"ωB97M-V in C-PCM": 26.0}, "repeats": {"ωB97M-V": 24.59, "ωB97M-V/def2-QZVPPD": 24.8, "ωB97M-V by Psi4": 24.72}}], "free_energy's_parts_kJ_per_mol": {"ωB97M-V energy in a vacuum": -327.1, "ωB97M-V SMD solvation": 190.7, "B3LYP-D4 nuclear motion, with spin and symmetry": -4.0, "total with no outer waters": -140.4, "ωB97M-V change to the model with outer waters": 111.7, "total with 12 outer waters": -28.7}, "species": [{"species": "[WF₆(H₂O)]", "spin": "singlet", "coordination_number": 7, "shape": "capped trigonal prismatic", "opposite_each_other": ["F and F"], "bonds_to_the_centre": [{"donor": "F", "B3LYP-D4_lengths_Å": [1.871, 1.874, 1.882, 1.886, 1.888, 1.89], "ωB97M-V_bond_orders": [0.77, 0.76, 0.76, 0.75, 0.73, 0.72]}, {"donor": "H₂O", "B3LYP-D4_lengths_Å": [2.204], "ωB97M-V_bond_orders": [0.37]}], "ωB97M-V_charges_e": {"W": 2.54, "F, on average": -0.47, "H₂O": 0.24}, "most_positive_proton": {"on": "O", "ωB97M-V_charge_e": 0.456, "B3LYP-D4_bond_length_Å": 0.975}, "ωB97M-V_levels_eV": {"highest filled": -13.377, "lowest empty": -1.703}, "ωB97M-V_dipole_D": 7.03, "ωB97M-V_SMD_solvation_energy_kJ_per_mol": -58.1, "CCSD_T1_diagnostic": 0.0199, "B3LYP-D4_zero_point_energy_kJ_per_mol": 104.9, "symmetry_number": 2, "searched": {"relaxations by the learned potential": 352, "constitutions ranked by DFT": 10, "forms that DFT began to relax": 9}, "other_forms": [{"form": "[WF₆]", "spin": "singlet", "shape": "octahedral", "donors": {"F": 6}, "free_energy_above_it_with_no_outer_waters_kJ_per_mol": {"ωB97M-V": -4.6, "PBE0-D3(BJ)": -10.2, "r²SCAN-D4": -3.5, "LC-ωPBE-D3(BJ)": -15.3}}, {"form": "[WF₆(H₂O)₂]", "spin": "singlet", "shape": "dodecahedral", "donors": {"F": 6, "H₂O": 2}, "free_energy_above_it_with_no_outer_waters_kJ_per_mol": {"ωB97M-V": 13.1, "PBE0-D3(BJ)": 19.6, "r²SCAN-D4": 10.8, "LC-ωPBE-D3(BJ)": 22.2}}], "forms_compared_with_outer_waters": {"about": "Each is from its own search, and as DFT left it. Their free energies are by ωB97M-V and the learned potential's vibrations, and are unsure by about 10 kJ/mol. ", "forms": [{"form": "[WF₆(H₂O)]", "spin": "singlet", "shape": "capped trigonal prismatic", "donors": {"F": 6, "H₂O": 1}, "free_energy_kJ_per_mol": 0}, {"form": "[WF₆(H₂O)₂]", "spin": "singlet", "shape": "square antiprismatic", "donors": {"F": 6, "H₂O": 2}, "free_energy_kJ_per_mol": 3}]}, "its_clusters_with_outer_waters": [{"hydrogen_bonds_given_to_the_outer_waters": 2, "hydrogen_bonds_taken_from_them": 1, "ωB97M-V_charge_on_them_e": 0.28, "B3LYP-D4_bonds_to_the_centre_Å": {"F": [1.885, 1.887, 1.899, 1.9, 1.901, 1.902], "H₂O": [2.07]}, "ωB97M-V_chemical_potential_less_that_with_no_outer_waters_kJ_per_mol": -11.8}]}, {"species": "F⁻", "spin": "singlet", "ωB97M-V_most_negative_donor's_charge_e": -1.0, "ωB97M-V_levels_eV": {"highest filled": -10.196, "lowest empty": 3.901}, "ωB97M-V_dipole_D": 0.0, "ωB97M-V_SMD_solvation_energy_kJ_per_mol": -358.7, "CCSD_T1_diagnostic": 0.0207, "B3LYP-D4_zero_point_energy_kJ_per_mol": 0.0, "symmetry_number": 1, "its_clusters_with_outer_waters": [{"hydrogen_bonds_given_to_the_outer_waters": 0, "hydrogen_bonds_taken_from_them": 5, "ωB97M-V_charge_on_them_e": -0.36, "ωB97M-V_chemical_potential_less_that_with_no_outer_waters_kJ_per_mol": -73.5}, {"hydrogen_bonds_given_to_the_outer_waters": 0, "hydrogen_bonds_taken_from_them": 4, "ωB97M-V_charge_on_them_e": -0.35, "ωB97M-V_chemical_potential_less_that_with_no_outer_waters_kJ_per_mol": -68.4}, {"hydrogen_bonds_given_to_the_outer_waters": 0, "hydrogen_bonds_taken_from_them": 4, "ωB97M-V_charge_on_them_e": -0.33, "ωB97M-V_chemical_potential_less_that_with_no_outer_waters_kJ_per_mol": -70.5}]}, {"species": "[WF₇]⁻", "spin": "singlet", "coordination_number": 7, "shape": "capped octahedral", "bonds_to_the_centre": [{"donor": "F", "B3LYP-D4_lengths_Å": [1.898, 1.9, 1.9, 1.913, 1.914, 1.917, 1.918], "ωB97M-V_bond_orders": [0.72, 0.72, 0.72, 0.67, 0.69, 0.67, 0.67]}], "ωB97M-V_charges_e": {"W": 2.56, "F, on average": -0.51}, "ωB97M-V_levels_eV": {"highest filled": -13.005, "lowest empty": -1.144}, "ωB97M-V_dipole_D": 1.44, "ωB97M-V_SMD_solvation_energy_kJ_per_mol": -195.2, "CCSD_T1_diagnostic": 0.0198, "B3LYP-D4_zero_point_energy_kJ_per_mol": 42.0, "B3LYP-D4_symmetric_stretch_of_the_bonds_to_the_centre_cm⁻¹": 681, "symmetry_number": 3, "searched": {"relaxations by the learned potential": 880, "constitutions ranked by DFT": 4, "forms that DFT began to relax": 10}, "B3LYP-D4_harmonic_wavenumbers_cm⁻¹": "49 67 264 282 286 298 306 308 333 406 408 502 530 536 587 593 594 681", "B3LYP-D4_atoms_Å": "W 0.000 0.000 0.000; F 0.261 -1.881 0.233; F -0.575 1.539 -0.950; F 0.572 -0.425 -1.779; F -1.028 -0.326 1.564; F 1.887 -0.095 0.206; F -1.661 -0.612 -0.738; F 0.430 1.455 1.167", "its_clusters_with_outer_waters": [{"hydrogen_bonds_given_to_the_outer_waters": 0, "hydrogen_bonds_taken_from_them": 3, "ωB97M-V_charge_on_them_e": -0.1, "B3LYP-D4_bonds_to_the_centre_Å": {"F": [1.888, 1.889, 1.901, 1.903, 1.916, 1.921, 1.934]}, "ωB97M-V_chemical_potential_less_that_with_no_outer_waters_kJ_per_mol": 20.0}], "the_first_cluster's_B3LYP-D4_atoms_Å": "W 0.000 0.000 0.000; F 0.316 -1.822 -0.567; F 0.000 1.855 -0.413; F 1.572 0.207 -1.085; F -1.628 -0.849 0.446; F 1.337 -0.544 1.217; F -0.894 0.024 -1.695; F -0.521 0.848 1.623; O 1.747 -2.597 -2.945; H 1.236 -2.284 -2.178; H 1.791 -1.826 -3.574; O 4.380 -0.290 -1.134; H 3.473 -0.156 -0.810; H 4.419 -1.246 -1.393; O 3.907 1.030 -3.521; H 4.128 0.539 -2.693; H 4.622 1.705 -3.606; O 4.280 -2.894 -1.941; H 3.378 -2.845 -2.348; H 4.879 -3.085 -2.679; O 4.472 3.861 0.195; H 4.200 4.255 -0.668; H 4.924 4.575 0.669; O -0.114 1.269 -4.201; H -0.559 0.847 -3.447; H 0.523 1.888 -3.776; O 1.946 -0.557 -4.712; H 2.701 -0.009 -4.406; H 1.168 0.038 -4.601; O 5.827 3.022 -3.290; H 5.174 3.714 -3.053; H 6.064 2.622 -2.419; O 1.867 2.710 -2.824; H 1.547 2.425 -1.953; H 2.584 2.060 -3.053; O 3.725 4.667 -2.341; H 3.436 5.564 -2.566; H 2.961 4.071 -2.541; O 6.161 1.869 -0.767; H 5.588 1.076 -0.848; H 5.588 2.547 -0.339; O 0.468 -4.737 -4.141; H -0.299 -4.371 -4.605; H 0.901 -3.955 -3.722"}], "notes_on_the_results": {"doubts": ["[WF₆(H₂O)]: Other clusters with outer waters were dropped as DFT relaxed them (in 1 attempt, a hydroxide or hydronium ion split off), so any that lasted may be untypical."]}, "run_times": ["a search by a learned potential (OrbMol-v2, with a cheap continuum), with single points by B3LYP-D4 in C-PCM water in PySCF, 2 runs (3 to 13 atoms): 18 to 132 s each on 8 vCPUs (AMD EPYC).", "relaxation of the likeliest forms by B3LYP-D4 in C-PCM water, in PySCF (13 atoms): 362 s on 8 vCPUs (Intel Xeon).", "a search by a learned potential (OrbMol-v2, with a cheap continuum), with single points and forces by B3LYP-D4 in C-PCM water in PySCF (13 atoms): 138 s on 8 vCPUs (AMD EPYC).", "relaxation of the likeliest forms by B3LYP-D4 in C-PCM water, in PySCF, 3 runs (3 to 8 atoms): 17 to 279 s each on 4 vCPUs (AMD EPYC).", "vibrations by B3LYP-D4 in C-PCM water, in PySCF, 4 runs (3 to 10 atoms): 5 to 316 s each on 4 vCPUs (AMD EPYC).", "def2-TZVPD single points in PySCF, in four functionals in SMD water, and in ωB97M-V also in C-PCM and a vacuum, 10 runs (1 to 13 atoms): 8 to 261 s each on 4 vCPUs (AMD EPYC).", "vibrations by B3LYP-D4 in C-PCM water, in PySCF (13 atoms): 285 s on 16 vCPUs (AMD EPYC).", "a search of outer waters by a learned potential (OrbMol-v2, with a cheap continuum), 6 runs (37 to 49 atoms): 409 to 848 s each on 32 vCPUs (AMD EPYC).", "relaxation with outer waters by B3LYP-D4 in C-PCM water, in PySCF, 9 runs (37 to 49 atoms): 219 to 3,678 s each on 16 vCPUs (AMD EPYC).", "a search of outer waters by a learned potential (OrbMol-v2, with a cheap continuum), with a closed-shell stand-in for the centre, 3 runs (44 to 49 atoms): 771 to 1,104 s each on 32 vCPUs (AMD EPYC, Intel Xeon).", "def2-TZVPD single points in PySCF, in three functionals in SMD water, 3 runs (44 to 49 atoms): 1,114 to 1,187 s each on 16 vCPUs (AMD EPYC, Intel Xeon).", "vibrations with outer waters by B3LYP-D4 in C-PCM water, in PySCF, 7 runs (37 to 46 atoms): 590 to 1,980 s each on 32 vCPUs (AMD EPYC).", "single point by B3LYP-D4 in C-PCM water, in PySCF (1 atoms): 10 s on 4 vCPUs (AMD EPYC).", "def2-TZVPD single points in PySCF, in three functionals in SMD water, 3 runs (37 atoms): 510 to 528 s each on 8 vCPUs (AMD EPYC).", "a search by a learned potential (OrbMol-v2, with a cheap continuum), with single points by B3LYP-D4 in C-PCM water in PySCF (8 atoms): 45 s on 16 vCPUs (AMD EPYC).", "a search by a learned potential (OrbMol-v2, with a cheap continuum), with single points and forces by B3LYP-D4 in C-PCM water in PySCF (8 atoms): 41 s on 16 vCPUs (AMD EPYC).", "a search by a learned potential (OrbMol-v2, with a cheap continuum and a closed-shell stand-in for the centre), with single points by B3LYP-D4 in C-PCM water in PySCF (8 atoms): 42 s on 16 vCPUs (AMD EPYC).", "a search by a learned potential (OrbMol-v2, with a cheap continuum and a closed-shell stand-in for the centre), with single points and forces by B3LYP-D4 in C-PCM water in PySCF (8 atoms): 38 s on 16 vCPUs (Intel Xeon).", "ωB97M-V/def2-QZVPPD single point in SMD water, in PySCF, 4 runs (1 to 10 atoms): 3 to 199 s each on 4 vCPUs (AMD EPYC, Intel Xeon)."]}